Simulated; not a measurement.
{"formula": "CuTi3V2(PO4)6", "space_group": "P1", "property": "refractive index and optical absorption", "method": {"name": "r²SCAN+U by independent particles, moved to HSE06's gap, without excitons, local fields, phonons or spin–orbit coupling", "program": "dft", "known_error": "We have no test on magnets, and in our tests on 54 other crystals with direct gaps over 1.2 eV, it missed the refractive index measured below the gap by 3% on average."}, "notes": ["HSE06 can hold up moments and open a false gap in a compound that is really a metal, as many with one d electron or a mixed valence are.", "The onsets share the error of HSE06's gap. In our tests on 44 magnetic insulators of 3d metals, HSE06 missed the measured gap, mostly an edge of absorption, by 0.7 eV on average, and was usually too wide.", "Coordinates of k are in the reciprocal axes of the conventional cell.", "The remaining notes are on the crystal's structure and ground state.", "r²SCAN binds monovalent Cu in oxides too weakly against divalent Cu and the metal, by about 0.1 eV for each Cu atom in our test against measurement. So it makes Cu₂O unstable against CuO and Cu, though the real one is stable.", "r²SCAN+U can choose the wrong magnetic order, or give one to a crystal that really has none."], "caution": "Some of these results are doubtful; see the notes after them.", "values": {"refractive_index_at_long_wavelengths": 1.9, "electronic_permittivity": 3.62, "refractive_index_at_589_nm": 2.07, "refractive_index_at_589_nm_by_polarisation": {"at 58° from c": 1.92, "at 56° from b": 1.94, "at 32° from c": 2.32}, "birefringence_at_long_wavelengths": 0.174, "birefringence_at_589_nm": 0.403, "abbe_number": null, "onset_of_direct_absorption_at_1_per_μm_eV": 1.65, "onset_above_band_gap_eV": 0.01, "onset_of_direct_absorption_at_10_per_μm_eV": 2.27, "direct_absorption_at_589_nm_per_μm": 1.3, "efficiency_of_an_ideal_solar_cell_0.5_μm_thick_by_direct_absorption_percent": 22.2}, "structure": {"cell": {"a": 8.427, "b": 8.448, "c": 8.505, "alpha": 60.87, "beta": 60.56, "gamma": 61.27}, "sites": [["Cu", "1a", 0, 0, 0], ["Ti", "1a", 0.2846, 0.2809, 0.2928], ["Ti", "1a", 0.4946, 0.4939, 0.5066], ["Ti", "1a", 0.7874, 0.7836, 0.7971], ["V", "1a", 0.1416, 0.1354, 0.1496], ["V", "1a", 0.6405, 0.6374, 0.6494], ["P", "1a", 0.0979, 0.6813, 0.4042], ["P", "1a", 0.1887, 0.5961, 0.9054], ["P", "1a", 0.3904, 0.0913, 0.6943], ["P", "1a", 0.6033, 0.8912, 0.1937], ["P", "1a", 0.6849, 0.3911, 0.1067], ["P", "1a", 0.8926, 0.1886, 0.6066], ["O", "1a", 0.0222, 0.646, 0.8412], ["O", "1a", 0.0558, 0.1915, 0.4094], ["O", "1a", 0.101, 0.8711, 0.2487], ["O", "1a", 0.143, 0.5169, 0.3412], ["O", "1a", 0.1664, 0.7445, 0.9666], ["O", "1a", 0.1961, 0.3971, 0.0647], ["O", "1a", 0.228, 0.0888, 0.8858], ["O", "1a", 0.2489, 0.6196, 0.4915], ["O", "1a", 0.3311, 0.1334, 0.5302], ["O", "1a", 0.3852, 0.5661, 0.7409], ["O", "1a", 0.4055, 0.0517, 0.2037], ["O", "1a", 0.4691, 0.2481, 0.6396], ["O", "1a", 0.5251, 0.3227, 0.1474], ["O", "1a", 0.5517, 0.8958, 0.7118], ["O", "1a", 0.5727, 0.7311, 0.3915], ["O", "1a", 0.615, 0.4754, 0.2625], ["O", "1a", 0.6452, 0.8243, 0.0334], ["O", "1a", 0.7005, 0.5513, 0.9096], ["O", "1a", 0.7321, 0.3845, 0.5715], ["O", "1a", 0.7611, 0.9505, 0.1595], ["O", "1a", 0.8262, 0.022, 0.6589], ["O", "1a", 0.876, 0.2381, 0.1091], ["O", "1a", 0.8984, 0.6972, 0.5642], ["O", "1a", 0.9494, 0.1711, 0.7551]], "relaxed_in": "r²SCAN+U (U = 1.4 eV on Ti and 1 eV on V)", "starting_structure": "a calculated one from the Materials Project"}, "ground_state": {"method": "r²SCAN+U", "program": "dft", "energy_above_hull_meV_per_atom": 68, "magnetic_order": "ferrimagnetic", "kind_of_order_is_decided_in_this_method": false}, "notes_on_the_results": {"notes": ["Every transition is moved up by 1.16 eV, which makes the least direct gap 1.65 eV, as in HSE06. That is also its band gap, to within 0.02 eV.", "The transition across r²SCAN+U's least direct gap, at the zone-boundary point k = (0.5, 0, 0.5), is forbidden or nearly so: its Kane energy 2|p|²/m is under 0.01 eV. No transition at that point up to 3.0 eV higher has a mean Kane energy of 1 eV.", "Some polarisation reaches 1 per μm at 1.65 eV, and each has done so by 2.05 eV. But they don't all reach it at once until 2.20 eV.", "Up to 9 eV, the mean ε₂, smoothed by 0.1 eV, has peaks of 1.7 at 2.3 eV, 1.0 at 2.7 eV and 2.8 at 5.6 eV.", "Light of 589 nm lies above the direct gap, so the index there is the real part of a complex one, which we haven't tested and which can change fast with the wavelength. The mean index doesn't rise from 656 nm to 486, where it is 2.03 and 1.89, so it has no Abbe number.", "Sunlight (AM1.5G) offers 24.5 mA/cm² above the band gap of 1.63 eV, of which a film 500 nm thick on a mirror, with no reflection at its front, absorbs 18.1. With only the radiative loss of a perfect absorber with that gap, a film's efficiency would be 22.2%. That is as uncertain as the absorption near the edge.", "The shift exceeds the gap that it corrects, so the strength of the absorption near the edge is uncertain. Where that absorption is strong, the index is uncertain too, even at long wavelengths. In a magnet one shift for all transitions is crude, and those within an ion's own shell, which colour many such crystals, are missing.", "The remaining notes are on the crystal's structure and ground state.", "The crystal's relaxation began in space group R3 with 36 atoms in the primitive cell, and didn't keep that symmetry.", "The magnetic order is undecided, since the lowest states are too close to rank with confidence.", "The crystal has moments on Cu, which has no U, and in our tests on such compounds the gap in r²SCAN+U was typically a third of HSE06's."]}, "run_times": {"this_property": ["HSE06 single point with band energies (36 atoms, 3×3×3 k-mesh, bands at 8 k-points, spin-polarised): 2.2 min on 32 vCPUs (AMD EPYC).", "r²SCAN+U single point with independent-particle optics (36 atoms, 128 k-points, 253 bands, k·p interpolation between the k-points, spin-polarised): 7.5 min on 16 vCPUs (AMD EPYC).", "r²SCAN+U single point with independent-particle optics (36 atoms, 128 k-points, 1 k-point for the optics, 66 empty bands, spin-polarised): 6.4 min on 16 vCPUs (AMD EPYC).", "Together these used 4.9 vCPU-hours."]}}